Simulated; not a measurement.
{"material": "amorphous Ta₇₀Si₃₀ oxide", "nominal_atomic_percent": {"O": 70.15, "Si": 8.96, "Ta": 20.9}, "how_its_cells_were_made": "The learned potential PET-MAD-S 1.6 cooled 6 melts of about 100 atoms (starting temperature 4300 to 4500 K) at 95 to 99 K/ps, with its pressure corrected to DFT's, to 45% of their starting temperature, and then to 300 K in a few ps. VASP, in r²SCAN+rVV10 without spin, then relaxed each glass's atoms and volume at 0 K. Springs kept the hot anions from pairing. So fast a quench leaves more disorder than a real glass has, and the composition may really crystallise or unmix.", "cell": "Number 1 of 6. One cell's values scatter about the glass's.", "atoms_in_the_cell": {"O": 68, "Si": 9, "Ta": 20}, "structure": {"method": "A learned potential's quench, last relaxed in r²SCAN+rVV10 by our DFT code.", "cubic_cell_side_angstrom": 11.078, "positions_angstrom": {"O": [[5.84, 8.29, 7.14], [5.85, 1.35, 4.47], [1.59, 6.42, 5.01], [2.62, 8.64, 10.92], [8.52, 2.17, 4.37], [0.02, 10.02, 8.22], [9.83, 2.03, 2.16], [4.85, 0.59, 0.76], [8.92, 6.98, 3.19], [1.3, 3.02, 5.01], [7.24, 5.93, 7.85], [8.79, 8.17, 10.23], [3.74, 7.53, 8.57], [4.14, 10.85, 6.05], [0.07, 9.14, 10.98], [3.15, 8.45, 6.34], [0.86, 7.46, 9.1], [4.58, 7.13, 4.37], [9.4, 0.83, 8.81], [6.16, 7.22, 9.86], [8.77, 3.02, 0.07], [7.26, 10.27, 10.06], [5.25, 4.76, 1.78], [2.52, 0.52, 10.44], [10.8, 4.31, 1.12], [3.9, 6.32, 0.1], [1.92, 2.92, 0.13], [10.07, 1.92, 6.52], [5.32, 9.19, 0.37], [5.9, 11.01, 7.63], [2.47, 7.66, 2.65], [7.69, 8.84, 4.72], [4.22, 4.54, 4.23], [4.43, 10.62, 3.18], [6.69, 5.43, 4.36], [0.83, 1.91, 8.99], [8.02, 9.2, 1.72], [2.34, 10.24, 1.75], [5.56, 3.02, 7.08], [1.91, 5.12, 9.9], [2.35, 1.0, 3.9], [7.51, 1.44, 6.67], [3.33, 2.61, 8.94], [1.35, 0.76, 6.43], [3.54, 2.21, 6.08], [4.61, 5.08, 8.91], [4.05, 10.07, 9.12], [8.52, 4.31, 2.42], [7.31, 1.14, 2.25], [10.87, 8.72, 2.57], [2.19, 9.56, 4.29], [8.68, 6.49, 5.77], [10.44, 4.88, 4.42], [6.72, 4.43, 10.45], [4.93, 5.59, 6.46], [1.18, 6.68, 0.65], [7.1, 2.02, 9.38], [10.16, 8.87, 5.21], [6.84, 6.92, 1.15], [8.79, 4.11, 8.82], [10.9, 4.95, 7.13], [8.4, 9.83, 7.51], [4.32, 2.52, 2.55], [2.61, 4.57, 2.17], [8.47, 4.02, 6.07], [2.43, 4.58, 6.84], [9.26, 10.87, 3.45], [9.59, 7.32, 7.87]], "Si": [[2.8, 10.65, 3.29], [8.63, 2.38, 5.95], [9.47, 3.43, 1.44], [2.15, 1.68, 5.36], [2.18, 1.99, 9.92], [4.08, 4.11, 2.68], [5.19, 5.69, 4.85], [7.82, 3.36, 9.91], [8.73, 1.25, 3.06]], "Ta": [[8.61, 5.39, 4.02], [10.47, 8.59, 9.32], [2.55, 6.94, 9.9], [4.37, 9.49, 7.34], [5.42, 1.29, 6.24], [7.59, 0.29, 8.61], [1.23, 8.49, 1.42], [2.8, 7.76, 4.54], [7.18, 8.6, 0.11], [5.42, 1.02, 2.5], [8.76, 8.45, 6.26], [3.93, 3.83, 7.63], [9.07, 8.98, 3.32], [0.87, 4.76, 5.61], [5.56, 6.62, 8.11], [5.72, 5.78, 0.25], [3.79, 10.25, 10.99], [9.04, 5.4, 7.44], [11.02, 0.83, 7.78], [1.48, 4.69, 0.65]]}}, "density": {"method": "The volume that VASP's r²SCAN+rVV10 gave after the learned potential's quench.", "known_error": "It was 4% from the measured density (root mean square) in 45 oxide glasses and dense films.", "g_per_cm3": 6.06}, "thermal_conductivity": {"method": "Calculated by the harmonic theory of Allen and Feldman, in r²SCAN+rVV10 without spin, by our plane-wave PAW DFT code. That relaxed the cell's atoms again at its volume, to 0.003 eV/Å, and found its force constants by perturbation theory, at 500 eV and Γ. They were interpolated to 4×4×4 wavevectors, with the long-ranged forces of the Born charges. A mode's diffusivity sums its couplings to the others by the heat flux, and we gave that sum's delta function a Gaussian's standard deviation of 1.2 meV, which is four spacings of the lower half of the modes. The modes have Bose–Einstein statistics, and the structure is frozen at every temperature. Anharmonicity, the long free paths of sound waves, any electrons' heat and a film's interfaces are left out.", "known_error": "It usually reads low, and it failed its check on films. For about 55 bulk oxide glasses at room temperature, it gave a median 0.8 of the measured value, and 0.65 to 1.1 for eight in ten. About a quarter of those were measured as diffusivities, which we multiplied by our own heat capacities. For 19 oxide and nitride films the median was 0.8 too, but that range was 0.5 to 1.6, and it predicted the changes between one laboratory's films no better than assuming none. In–Zn and In–Ga–Zn oxides read 0.45 to 0.75, and no oxide of Hf or Zr could be checked. Other temperatures are nearly unchecked, and the cold values can be much lower still, as Si₃N₄'s was at 100 K.", "at_300_k_w_per_m_k": 0.686, "along_x_y_and_z_at_300_k_w_per_m_k": [0.682, 0.672, 0.706], "by_temperature_w_per_m_k": {"100 K": 0.366, "150 K": 0.489, "200 K": 0.575, "250 K": 0.638, "300 K": 0.686, "400 K": 0.753, "500 K": 0.793, "600 K": 0.82}}, "dielectric_response": {"method": "Perturbation theory in r²SCAN+rVV10 by our DFT code, on a shifted 2×2×2 mesh, with the ions' part from the harmonic modes at Γ. One soft mode can dominate that part in a cell.", "known_error": "These weren't themselves checked against measurements. In 356 oxide cells both constants were a median 2% above those of a method in VASP, whose static constant erred by about 25% against measured oxides. That one was 1.6 to 1.8 times too high for five of nine films with much La or Zr, and only 0.4 to 0.6 of the four highest measured constants, those of Nb₂O₅, SrTa₂O₆, LaLuO₃ and a bismuth borate.", "electronic_dielectric_constant": 3.68, "static_dielectric_constant": 14.9, "mean_born_charges_e": {"O": -2.33, "Si": 4.04, "Ta": 6.09}}, "run_times": ["r²SCAN+rVV10 relaxation, perturbation theory with a field and Allen–Feldman sums in our DFT code (97 atoms): 475 s on 16 vCPUs (AMD EPYC)."]}